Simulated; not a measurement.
{"formula": "Cs2ZnPdCl6", "space_group": "I4/mmm", "property": "electric field gradients and quadrupole couplings", "method": {"name": "r²SCAN+rVV10", "program": "dft", "known_error": "In our tests on 74 crystals, 83 quadrupole couplings of various elements lay typically 10% from the measured ones, and within 25% four times in five, though small ones can be far off."}, "notes": ["The gradients are for atoms at rest. Vzz is the tensor's principal value of largest size. A coupling is the size of eQVzz/h, for the isotope's tabulated quadrupole moment Q (Stone, IAEA, INDC(NDS)-0833, 2021). A site's number counts its element's sites in the structure's order.", "The remaining notes are on the crystal's structure and ground state.", "In our tests on compounds of Rh, Ir, Pd, Pt or Au with oxygen or a halogen, the gap in r²SCAN+rVV10 was typically 30 to 50% narrower than HSE06's, which may itself be too wide."], "structure": {"cell": {"a": 7.127, "c": 10.595}, "sites": [["Cs", "4d", 0, 0.5, 0.25], ["Zn", "2a", 0, 0, 0], ["Pd", "2b", 0, 0, 0.5], ["Cl", "4e", 0, 0, 0.2057], ["Cl", "8h", 0.2691, 0.2691, 0]], "relaxed_in": "r²SCAN+rVV10", "starting_structure": "a calculated one from the Open Quantum Materials Database"}, "values": {"sites": {"Cs": {"Vzz_1e21_V_per_m2": -0.49, "asymmetry": 0.0, "isotope": "133Cs", "quadrupole_coupling_size_MHz": 0.041, "highest_NQR_line_MHz": 0.009}, "Zn": {"Vzz_1e21_V_per_m2": -13.5, "asymmetry": 0.0, "isotope": "67Zn", "quadrupole_coupling_size_MHz": 39.7, "highest_NQR_line_MHz": 11.9}, "Pd": {"Vzz_1e21_V_per_m2": null}, "Cl1": {"Vzz_1e21_V_per_m2": 15.7, "asymmetry": 0.0, "Vzz_axis": "along c (towards a neighbouring Zn)", "isotope": "35Cl", "quadrupole_coupling_size_MHz": 31.1, "highest_NQR_line_MHz": 15.5}, "Cl2": {"Vzz_1e21_V_per_m2": 20.4, "asymmetry": 0.05, "Vzz_axis": "at right angles to c (towards a neighbouring Pd)", "isotope": "35Cl", "quadrupole_coupling_size_MHz": 40.2, "highest_NQR_line_MHz": 20.1}}}, "ground_state": {"method": "r²SCAN+rVV10", "program": "dft", "energy_above_hull_meV_per_atom": 39, "magnetic_order": "none"}, "notes_on_the_results": {"notes": ["In 10²¹ V/m², Vzz comes out as −23.9 (asymmetry 0.00) at Pd. That isn't given as a value, since it's what is left of large parts that cancel, on which our codes have disagreed.", "By Löwdin's projections, Cl1's p orbital along the axis of Vzz holds 1.71 electrons, and the two across it 1.89 each on average; Cl2's p orbital along the axis of Vzz holds 1.64 electrons, and the two across it 1.90 each on average. These counts move charge from anions to cations, so they compare only between sites with like neighbours, and to about 0.03 electron. In our tests such counts followed large changes of a gradient, but not always those of about 10%."]}, "run_times": {"this_property": ["r²SCAN+rVV10 single point with electric field gradients (10 atoms, 144 k-points): 8 s on 4 vCPUs (AMD EPYC).", "r²SCAN+rVV10 single point (10 atoms, 144 k-points): 9 s on 4 vCPUs (AMD EPYC).", "Together these used 68 vCPU-seconds."]}}